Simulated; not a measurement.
{"formula": "KAcCdSe3", "space_group": "P2_1/m", "property": "orbital make-up of the electronic states", "method": {"name": "r²SCAN+rVV10, with Löwdin's projections of the states", "program": "our DFT code", "known_error": "In our tests on 61 crystals, our DFT code and VASP agreed within 0.05 eV on a centre and 1 point on a share nine times in ten, but another choice of orbitals often changes a share by 10 to 60% of itself, and typically moves a centre by 0.1 eV, or by 0.3 for an early metal's d and 0.7 for a metal's p."}, "notes": ["Our DFT code projects the states on free atoms' orbitals, made orthogonal by Löwdin's method, and our own script averages over energy, so counts and shares are approximate.", "A shell's centre is the mean energy of the middle 80% of its filled states, over all its element's atoms, and its marks are the means around their 10% and 90% points. Its count includes its share of the bonds, so a formally empty shell has one too.", "In our tests against measurement (in arXiv:1505.05245 and arXiv:2007.11150), r²SCAN put the d states of Zn and Cd 1.6 to 3.2 eV too high.", "Energies are from the valence-band top, and states are counted down to −12 eV, or −17 for K 3p, Cd 4d, Ac 6d and Se 4p. A shell may have gaps between its marks, so its centre is a mean and needn't be a level. Weight in a distant band can pull a mark far out, and the centre too.", "The shares of the highest filled and the lowest empty state are means over any states that are degenerate with them. Those within 0.3 eV can differ, since a flatter band nearby can outweigh that state.", "The d shell of Ac is wide enough to take in part of the neighbours' states, so its weight in the filled states can be too high.", "The f shell of Ac is empty in the free atom, so its count is mixed in from other states, and its weight in the filled states depends much on the projection.", "These states are calculated without spin–orbit coupling, which would split Se 4p.", "The remaining notes are on the crystal's structure and ground state.", "The gap in r²SCAN+rVV10 is typically 20 to 30% too narrow, by our tests.", "With spin–orbit coupling a gap in r²SCAN+rVV10 is usually too narrow, so it needn't be nearer the real one than the gap without."], "caution": "Some of these results are doubtful; see the notes after them.", "values": {"filled_shells": {"K 3p": {"electrons_per_atom": 6.0, "centre_eV": -12.95, "lower_mark_eV": -13.0, "upper_mark_eV": -12.9}, "Cd 4d": {"electrons_per_atom": 10.0, "centre_eV": -7.94, "lower_mark_eV": -8.2, "upper_mark_eV": -7.7}, "Ac 6d": {"electrons_per_atom": 1.8, "centre_eV": null, "lower_mark_eV": null, "upper_mark_eV": -0.7}, "Ac 5f": {"electrons_per_atom": 0.5, "centre_eV": -1.59, "lower_mark_eV": -9.3, "upper_mark_eV": -0.2}, "Se 4p": {"electrons_per_atom": 4.9, "centre_eV": -1.16, "lower_mark_eV": -2.9, "upper_mark_eV": -0.3}}, "shares_within_0.3_eV_of_the_valence_band_top_percent": {"Se 4p": 89, "Ac 5f": 5, "Ac 6d": 2, "Cd 4d": 1, "the rest": 3}, "shares_within_0.3_eV_of_the_conduction_band_bottom_percent": {"Se 4p": 25, "Ac 6d": 7, "Ac 5f": 1, "the rest": 66}, "shares_of_the_highest_filled_state_percent": {"Se 4p": 88, "Ac 5f": 9, "Ac 6d": 1, "Cd 4d": 1, "the rest": 2}, "shares_of_the_lowest_empty_state_percent": {"Se 4p": 22, "Ac 6d": 7, "Ac 5f": 1, "the rest": 71}}, "structure": {"cell": {"a": 9.166, "b": 4.475, "c": 10.006, "beta": 100.87}, "sites": [["K", "2e", 0.1875, 0.25, 0.2182], ["Cd", "2e", 0.0849, 0.25, 0.6025], ["Ac", "2e", 0.6667, 0.25, 0.1519], ["Se", "2e", 0.0993, 0.25, 0.8639], ["Se", "2e", 0.562, 0.25, 0.8415], ["Se", "2e", 0.791, 0.25, 0.482]], "relaxed_in": "r²SCAN+rVV10", "starting_structure": "a calculated one from the Alexandria database"}, "ground_state": {"method": "r²SCAN+rVV10", "program": "our DFT code", "energy_above_hull_meV_per_atom": 67, "magnetic_order": "none"}, "notes_on_the_results": {"notes": ["Part of Ac 6d lies far down, among the s bands, which pull its lower mark down to −11.3 eV, and can pull its centre too, which comes out at −2.71 eV, so neither is given as a value.", "The highest energy at which K 3p holds most of the states is −12.87 eV, and the next band begins 0.55 eV above that.", "The rest of the states lies in shells that aren't named, such as most elements' outer s, or in no orbital, as between the atoms. At the conduction-band bottom it is so large that the named shells are a poor description. Most metals' empty p shells aren't projected on, so their neighbours' counts and shares take in part of that weight."]}, "run_times": {"this_property": ["Our DFT code, r²SCAN+rVV10 single point with density of states (12 atoms, 54 k-points, 468-point k-mesh for the density of states): 90 s on 16 vCPUs (Intel Xeon)."]}}